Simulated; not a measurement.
{"formula": "CdS", "space_group": "F-43m", "property": "a dopant's or impurity's charge states, levels and formation energy", "of": {"defect": "Zr on Cd's site"}, "series": ["Guests on Cd's site in CdS (F-43m)", "Zr on Cd's site in different crystals"], "results": {"r²SCAN": {"method": {"name": "r²SCAN supercell at one k-point, searched from several starting structures in PBEsol, corrected for its size, and set against HSE06's band edges, with the energies of the states that are stable or nearly so from a larger supercell of 128 atoms", "program": "VASP 6.6.1 for the supercells and the alignment of the band edges, and our DFT code for the host's permittivities, gap in HSE06 and competing phases, with our own scripts for the search, the relaxations and the size correction", "known_error": "As it's run here, against 33 measured levels of 4d and 5d metals on a site (21 in Si or Ge), this method was 0.18 eV off on average, or 14% of the gap (35% at worst), and mostly too high, where guessing mid-gap is 26% off. Any that it didn't find in the gap (5) count as at its edge. That passed our mark. The tests of the method as it's run here weren't blind: the calculation, and our rules for which values count, were refined after results on those cases had been seen, though nothing was fitted to them. Formation energies were checked only for 8 interstitial 3d metals in Si, and were 0.43 eV (16%) from measured ones on average, and mostly too low.", "formation_energies": "They are VASP's, all raised by 0.01 eV, which is our DFT code's difference from it on single points at a charge of +2, each with its own elements. That is because VASP's PAW files here are lighter."}, "values": {"host_band_gap_in_HSE06_eV": 2.11, "stable_charges": [2, 1, 0], "further_charges_may_be_stable": true, "transition_levels": [{"charges": "+2/+1", "rests_on": "the carrier's orbital in the distorted cell without it, which avoids self-interaction", "above_valence_band_eV": 1.76, "below_conduction_band_eV": 0.35, "kind": "electron localised at the defect"}, {"charges": "+1/0", "above_valence_band_eV": null, "below_conduction_band_eV": null}], "formation_energy_with_fermi_level_at_valence_band_top_eV": {"+2": -2.11, "+1": -0.35, "0": null}, "formation_energy_with_fermi_level_in_mid_gap_eV": 0.0, "growth_for_these_energies": {"favours_the_defect": "most", "chemical_potentials_from_elements_at_0_K_eV": {"Zr": -2.26, "Cd": 0.0}, "in_equilibrium_with": ["elemental Cd", "solid Zr₂S₃ (structure by analogy)"]}, "unpaired_electrons": {"+2": 0, "+1": 1}, "capture_of_a_carrier": {"charge_before": 1, "captures": "hole", "zero_phonon_line_eV": 1.76, "relaxation_energy_eV": 0.39, "mean_phonon_energy_meV": 35, "huang_rhys_factor": 11.1, "classical_barrier_to_nonradiative_capture_eV": 1.19, "emission_peak_if_radiative_eV": 1.36, "emission_width_at_300_K_eV": 0.36}}, "bader_charges": {"method": "Bader's partition of r²SCAN's density in our DFT code, on VASP's structures and spins, in units of e. They are usually much smaller than formal charges.", "by_the_cell's_charge": {"+2": {"guest": 2.15, "atom_that_it_replaces": 0.94, "nearest_neighbours": [{"element": "S", "count": 4, "mean_charge": -1.03, "in_the_perfect_crystal": -0.94}]}}}, "second_code": {"method": "Our DFT code repeated the stable states in r²SCAN as single points on VASP's structures and spins, with its own PAW files and its own energies of the elements. It then searched each for a lower electronic state, with the spin free and the atoms held. The structures, the band edges, any change in a larger supercell and any hydrogen-like estimate are taken from the first calculation, so those aren't checked. For a localised carrier only the closed shell at its structure was repeated, since its energy is taken from that.", "levels_above_valence_band": {"(+2/+1)": {"VASP_eV": 1.76, "dft_eV": 1.77, "difference_as_percent_of_the_gap": 0.6}}, "formation_energy_from_the_elements_in_mid_gap": {"VASP_eV": -2.26, "dft_eV": -2.26, "difference_as_percent": 0.2}, "search_by_charge": {"+2": "It found no state more than 0.05 eV lower."}}}, "HSE06": {"method": {"name": "HSE06 supercell at one k-point, with the atoms relaxed from where r²SCAN left them after a search in PBEsol, and corrected for its size, with r²SCAN's changes of energy in a larger supercell of 128 atoms", "program": "Our DFT code, after the semilocal runs in VASP 6.6.1, with our own scripts for the search, the relaxations and the size correction", "known_error": "As it's run here, against 33 measured levels of 4d and 5d metals on a site (21 in Si or Ge), this method was 0.12 eV off on average, or 10% of the gap (32% at worst), and mostly too high, where guessing mid-gap is 26% off. Any that it didn't find in the gap (6) count as at its edge. That passed our mark. The tests of the method as it's run here weren't blind: the calculation, and our rules for which values count, were refined after results on those cases had been seen, though nothing was fitted to them."}, "values": {"host_band_gap_eV": 2.11, "stable_charges": [2, 1, 0], "further_charges_may_be_stable": true, "transition_levels": [{"charges": "+2/+1", "above_valence_band_eV": 1.92, "below_conduction_band_eV": 0.19}, {"charges": "+1/0", "above_valence_band_eV": null, "below_conduction_band_eV": null}]}}, "DD-RSH-CAM": {"method": {"name": "DD-RSH-CAM supercell at one k-point, with the atoms relaxed from where r²SCAN left them after a search in PBEsol, and corrected for its size, with r²SCAN's changes of energy in a larger supercell of 128 atoms", "program": "Our DFT code, after the semilocal runs in VASP 6.6.1, with our own scripts for the search, the relaxations and the size correction", "known_error": "As it's run here, against 31 measured levels of 4d and 5d metals on a site (21 in Si or Ge), this method was 0.17 eV off on average, or 13% of the gap (32% at worst), and mostly too high, where guessing mid-gap is 25% off. Any that it didn't find in the gap (6) count as at its edge. That passed our mark. It gave no value for 2 more. The tests of the method as it's run here weren't blind: the calculation, and our rules for which values count, were refined after results on those cases had been seen, though nothing was fitted to them."}, "values": {"host_band_gap_eV": 2.68, "stable_charges": [2, 1, 0], "further_charges_may_be_stable": true, "transition_levels": [{"charges": "+2/+1", "above_valence_band_eV": 2.26, "below_conduction_band_eV": 0.42}, {"charges": "+1/0", "above_valence_band_eV": null, "below_conduction_band_eV": null}], "capture_of_a_carrier": {"charge_before": 1, "captures": "hole", "zero_phonon_line_eV": 2.26, "relaxation_energy_eV": 0.47, "mean_phonon_energy_meV": 37, "huang_rhys_factor": 12.7, "classical_barrier_to_nonradiative_capture_eV": 1.72, "emission_peak_if_radiative_eV": 1.79, "emission_width_at_300_K_eV": 0.4}}}}, "formation_energy_from_the_elements_in_mid_gap": {"about": "The guest comes from its element at 0 K, and any atom that it replaces returns to its own, so no compound limits their chemical potentials. The Fermi level is in the middle of HSE06's gap, and each method has its own lowest charge there. The elements have r²SCAN's structures and magnetic orders in each method, but for weak moments and moves worth under 0.05 eV, and any change that r²SCAN found in a larger supercell is added in each. Unless it's noted otherwise, the r²SCAN and rev-vdW-DF2 values are VASP's, shifted by our DFT code's difference from it on single points in r²SCAN. The HSE06 value comes from the same code and supercells as its levels, with no dispersion forces. The rev-vdW-DF2 value comes from single points in VASP on r²SCAN's structures and spins, at each charge within 0.5 eV of the lowest in r²SCAN. HSE06's and rev-vdW-DF2's formation energies haven't been checked against measurements. HSE06's value rests on elemental Zr, and a hybrid is poorly suited to a metal with partly filled d bands.", "r²SCAN": {"program": "VASP, shifted towards our DFT code", "charge": 2, "energy_eV": -2.26}, "HSE06": {"program": "our DFT code", "charge": 2, "energy_eV": -2.22, "by_charge_with_fermi_level_at_valence_band_top_eV": {"+2": -4.33, "+1": -2.4}}, "rev-vdW-DF2": {"program": "VASP, shifted towards our DFT code", "charge": 2, "energy_eV": -2.04}, "agreement": {"on_the_sign": "they agree", "spread_eV": 0.22, "spread_as_percent_of_the_mean_size": 10}}, "explaining_quantities": {"about": "These are for the first supercell, and the charges that came out stable, except those whose energy is only an estimate. Each functional relaxes from the last one's structure, and stops once it's predicted to gain under 8 meV more (16 in r²SCAN, after its first step), so distances may be a few hundredths of an Å off its own minimum, or still the last one's. One k-point can split bonds that should be equal, by as much as 6% for a soft centre in a narrow gap, and so a splitting of that size doesn't show a real distortion. A guest's move off its site may be false too. Orbitals are Kohn–Sham ones at the supercell's one k-point, which misses the band edges, and count from that functional's own valence-band top with no correction for the cell's charge, so they aren't transition levels. The nearest atoms needn't all be bonded.", "host_band_edges_on_r²SCAN's_structure_with_the_mean_potentials_aligned": {"r²SCAN": {"valence_band_top_eV": 0.0, "conduction_band_bottom_eV": 1.53}, "HSE06": {"valence_band_top_eV": -0.39, "conduction_band_bottom_eV": 1.72}}, "host_static_permittivity_in_r²SCAN_principal_values": [9.1, 9.1, 9.1], "r²SCAN": {"moments_and_shares": "within VASP's atomic spheres", "nearest_atoms_of_the_replaced_atom_Å": {"S": [2.54, 2.54, 2.55, 2.55]}, "by_charge": {"+2": {"no_atom_moved_in_this_functional": true, "nearest_atoms_Å": {"S": [2.44, 2.44, 2.45, 2.45]}, "guest_off_its_site_Å": 0.05, "largest_move_of_a_host_atom_Å": 0.14, "the_cell's_moment_μB": 0, "highest_filled_orbital": {"eV": -0.17, "percent_on_the_guest": 0}, "lowest_empty_orbital": {"eV": 2.15, "percent_on_the_guest": 72}}, "+1": {"nearest_atoms_Å": {"S": [2.49, 2.49, 2.5, 2.5]}, "guest_off_its_site_Å": 0.05, "largest_move_of_a_host_atom_Å": 0.08, "percent_of_the_trapped_carrier_on_the_guest": 80}}}, "HSE06": {"moments_and_shares": "Hirshfeld's and Voronoi's, in our DFT code", "nearest_atoms_of_the_replaced_atom_Å": {"S": [2.54, 2.54, 2.55, 2.55]}, "by_charge": {"+2": {"nearest_atoms_Å": {"S": [2.42, 2.42, 2.43, 2.43]}, "guest_off_its_site_Å": 0.04, "largest_move_of_a_host_atom_Å": 0.15, "the_cell's_moment_μB": 0, "highest_filled_orbital": {"eV": -0.2, "percent_on_the_guest": 0}, "lowest_empty_orbital": {"eV": 2.84, "percent_on_the_guest": 39}}, "+1": {"nearest_atoms_Å": {"S": [2.49, 2.49, 2.49, 2.49]}, "guest_off_its_site_Å": 0.04, "largest_move_of_a_host_atom_Å": 0.08, "the_cell's_moment_μB": 1, "moment_on_the_guest_μB": 0.73, "highest_filled_orbital": {"eV": 1.96, "percent_on_the_guest": 62}, "lowest_empty_orbital": {"eV": 2.98, "percent_on_the_guest": 3}}}}, "DD-RSH-CAM": {"moments_and_shares": "Hirshfeld's and Voronoi's, in our DFT code", "nearest_atoms_of_the_replaced_atom_Å": {"S": [2.54, 2.54, 2.55, 2.55]}, "by_charge": {"+2": {"nearest_atoms_Å": {"S": [2.42, 2.43, 2.43, 2.43]}, "guest_off_its_site_Å": 0.04, "largest_move_of_a_host_atom_Å": 0.14, "the_cell's_moment_μB": 0, "highest_filled_orbital": {"eV": -0.21, "percent_on_the_guest": 0}, "lowest_empty_orbital": {"eV": 3.47, "percent_on_the_guest": 33}}, "+1": {"nearest_atoms_Å": {"S": [2.5, 2.5, 2.5, 2.5]}, "guest_off_its_site_Å": 0.04, "largest_move_of_a_host_atom_Å": 0.07, "the_cell's_moment_μB": 1, "moment_on_the_guest_μB": 0.74, "highest_filled_orbital": {"eV": 1.93, "percent_on_the_guest": 63}, "lowest_empty_orbital": {"eV": 3.59, "percent_on_the_guest": 3}}}}}, "structure": {"host": {"relaxed_in": "r²SCAN", "relaxed_by": "our DFT code", "cell": {"a": 5.878}, "sites": [["Cd", "4a", 0, 0, 0], ["S", "4c", 0.25, 0.25, 0.25]], "starting_structure": "a measured one from the Crystallography Open Database"}, "defect_in_r²SCAN": {"supercell_vectors_Å": [[-8.816, 0.0, 8.816], [0.0, 8.816, 8.816], [-8.816, 8.816, 0.0]], "the_16_nearest_atoms_from_the_guest_by_charge_Å": {"+2": [["S", -1.39, 1.44, -1.39], ["S", 1.39, 1.45, 1.38], ["S", -1.44, -1.38, 1.42], ["S", 1.43, -1.38, -1.44], ["Cd", 2.99, -2.94, 0.05], ["Cd", 0.05, -2.95, 2.99], ["Cd", -3.0, -2.94, -0.06], ["Cd", -0.06, -2.94, -3.0], ["Cd", 2.98, 0.0, 2.98], ["Cd", -2.99, 0.11, 2.98], ["Cd", -2.99, 0.0, -2.99], ["Cd", 2.99, 0.11, -3.01], ["Cd", 0.05, 3.03, -2.99], ["Cd", 2.98, 3.04, -0.08], ["Cd", -0.07, 3.04, 2.98], ["Cd", -3.0, 3.05, 0.06]], "+1": [["S", 1.48, -1.41, -1.43], ["S", -1.48, -1.4, 1.44], ["S", -1.45, 1.47, -1.41], ["S", 1.44, 1.46, 1.43], ["Cd", -0.02, -2.92, -2.96], ["Cd", 0.02, -2.91, 2.98], ["Cd", 2.98, -2.92, 0.04], ["Cd", -2.98, -2.93, -0.02], ["Cd", -2.97, 0.01, -2.96], ["Cd", 2.97, 0.03, 2.98], ["Cd", 2.97, 0.08, -2.97], ["Cd", -2.97, 0.08, 2.98], ["Cd", 2.96, 3.01, -0.03], ["Cd", 0.02, 3.01, -2.95], ["Cd", -0.04, 3.01, 2.97], ["Cd", -2.96, 3.02, 0.04]]}}}, "notes": {"on all the methods": ["There, at one mean-value k-point, away from Γ, VASP relaxed 18 defect structures with PBEsol, and then, with r²SCAN, the best at each charge that the defect held. A relaxation stops, often at its first step in the second functional, once it is predicted to gain under 4 meV more in the first or 8 meV in the second (16 after its first step), and that gain is counted. One that runs out of steps may have up to 50 meV left. The size correction (after Kumagai and Oba) uses a static permittivity of 9.1. Of the structures in PBEsol, 8 began from random distortions, at charges of +2 and +1. Where PBEsol left other forms near the best there, the lowest few were relaxed in r²SCAN too. That stage found no clearly lower state that is counted.", "Only the nearest neighbours are listed, so longer bonds may be left out.", "Every value leaves out spin–orbit coupling, which in r²SCAN narrows the host's gap by 0.02 eV (1%).", "The host was relaxed with its symmetry kept. On a coarser k-mesh that both codes took, VASP's gap with the supercell's PAW files differs from our DFT code's in HSE06 by −0.006 eV (−0.3%), and in DD-RSH-CAM by +0.008 eV (+0.3%).", "DD-RSH-CAM's share of exact exchange comes from the electronic permittivity in r²SCAN, and wasn't made self-consistent. Fitted to the screening in the random-phase approximation on r²SCAN's bands, its inverse range is 1.23 Å⁻¹.", "The search can still miss a lower structure. In 91 settled defects of a random sample, twelve further random starting structures at each charge that they held lowered the least energy at some Fermi level by over 0.1 eV in 11, in r²SCAN's first supercell. The median of those falls was 0.4 eV (17% of the gap), and the largest 1.9 eV. Counting unstable charges too, 27 of 424 states fell by over 0.1 eV. This record's values include no such further random structures.", "To scale any error here, 0.1 eV is 4.7% of this crystal's gap in HSE06. The tests and other runs of ours that the methods' notes cite mostly used earlier builds of the programs."], "on r²SCAN": ["Aligned by the mean electrostatic potential, HSE06's valence-band top lies 0.39 eV below r²SCAN's, and its conduction-band bottom 0.19 eV above r²SCAN's, whose gap is 1.53 eV with the supercell's settings. Unless it is said below, a deep level stays put while those edges move, so its depth changes by that edge's shift.", "With r²SCAN, VASP also relaxed the states that are stable or nearly so in a larger supercell, of 128 atoms whose images lie 16.6 Å apart, and corrected them likewise. That changed their energies by +0.01 eV at +2, +0.02 eV at +1 and +0.03 eV at +1 with the electron trapped. The results include those changes, while the structures are the first cell's. Any other charge takes the change of the nearest one that was repeated without a trapped carrier. Counting from the valence-band top, the first cell alone gave (+2/+1) at 1.73 eV; (+1/0) not settled.", "At the level (+2/+1) the electron is localised on a single Zr (one with 4 S neighbours). Its energy is taken from the orbital that it fills, in the distorted cell with that orbital empty, since r²SCAN would spread it out, and moves with the conduction-band bottom from r²SCAN to HSE06. The level (+1/0) isn't given: a further electron may well be held like the one before it, but this method can't show how deeply. It isn't known whether the defect can turn negative.", "At a charge of +2, it has 4 S at 2.44 Å, where Cd had 4 S at 2.55 Å. At a charge of +1 the defect has the localised electron. 80% of its orbital is on one Zr. The Zr's 4 bonds to S, of 2.44 Å, lengthen by 0.05 Å.", "At a charge of +1 the defect can capture a hole from the valence-band top, which frees 1.76 eV. The atoms then move, by 1.9 amu^½ Å in mass-weighted distance, and give 0.39 eV to phonons, so the emission peaks at 1.36 eV. That relaxation includes its change of +0.06 eV from the first supercell to the larger one in r²SCAN. Of the first supercell's 0.33 eV, 0.15 eV is the correction for the cell's size, mostly for the ions' polarisation beyond it. The motion and its forces are only those within the cell. By the forces that set off that motion, the phonons' mean energy is 35 meV, and so the Huang–Rhys factor is 11. That makes the band 0.28 eV wide at half its height in the cold, and 0.36 eV at 300 K. The two states' parabolas cross 1.2 eV up, which is the classical barrier to capture without light. Any error in HSE06's gap passes into these energies. Stiff modes rule the phonons' mean energy, so the Huang–Rhys factor is a lower bound. This isn't the light of a transition within Zr's own d or f shells, which wasn't calculated. In our tests of an earlier version of this method in GaN, emission peaks were 0.15 to 0.9 eV too low, or 4 to 26% of its gap.", "Where Zr has a partly filled d or f shell, its levels are less sure, since r²SCAN misplaces such a shell.", "These numbers aren't settled, and are only for information. With the Fermi level at the valence-band top, the formation energy came out at 1.73 eV or less at a charge of 0. A bound isn't a run's energy, but that of the next charge with a weakly bound carrier added.", "With the Fermi level less than 1.05 eV above the valence-band top its energy is below zero, so it would form until it had pushed the Fermi level back.", "The chemical potentials rest on energies at 0 K in r²SCAN, by our DFT code, of the elements, the host and any competing phases, each relaxed within its symmetry and searched for lower magnetic states in small cells. Those phases were picked from lists of known and predicted crystals by earlier calculations and learned potentials' estimates, so one may have been missed. Unmeasured cells that seem to be only the host with a little of the guest weren't counted.", "The potentials depend on a compound of which our lists have no measured structure. If it isn't really so stable, the defect would usually cost less."], "on HSE06": ["Our DFT code then relaxed the perfect cell and three of the defect's structures in HSE06, on the same lattice. The perfect cell's atoms hardly moved. The valence-band top is the perfect cell's highest level, moved by HSE06's step from its k-point to the true top, and the gap of 2.1 eV is HSE06's by our DFT code.", "At each structure's end our DFT code searched for a lower electronic state, with the net spin free. The atoms were held in that search, so it can miss a state that is lower only once they have moved. For the states that count it found none more than 0.03 eV lower.", "With r²SCAN, VASP also relaxed the states that are stable or nearly so in a larger supercell, of 128 atoms whose images lie 16.6 Å apart, and corrected them likewise. That changed their energies by +0.01 eV at +2 and +0.03 eV at +1. HSE06 wasn't run in that cell, and its energies at those charges are given the same changes. Any other charge takes the change of the nearest one that was repeated without a trapped carrier. Where its own electron is spread and not trapped, that state takes the change of the one without it.", "It isn't known whether the defect can turn negative.", "Counting from the valence-band top, the study from r²SCAN's energies, in the same gap, has (+2/+1) at 1.76 eV; (+1/0) not settled. That study's energy at a charge of +1 isn't plain r²SCAN's, whose self-interaction tends to spread a carrier. The trapped electron's energy is taken from its orbital, as calculated in the same structure without that carrier.", "At a charge of +2, it has 4 S at 2.42 Å, where Cd had 4 S at 2.55 Å. At a charge of +1, with one unpaired electron and 73% of the atoms' spin on one Zr, it has 4 S at 2.49 Å, where Cd had 4 S at 2.55 Å.", "The defect's own relaxation in HSE06 gained 0.01 eV at +2 and 0.01 eV at +1. With self-interaction taken out, the study in r²SCAN traps an electron 0.35 eV from the conduction-band bottom, at a charge of +1. Methods can differ by half an eV or more on such a carrier, even on one structure.", "The atoms then move, by 2.2 amu^½ Å in mass-weighted distance, and give 0.42 eV to phonons, so the emission peaks at 1.50 eV. Of that relaxation, 0.17 eV is the correction for the cell's size, mostly for the ions' polarisation beyond it. The motion and its forces are only those within the cell. By the forces that set off that motion, the phonons' mean energy is 34 meV, and so the Huang–Rhys factor is 13. That makes the band 0.28 eV wide at half its height in the cold, and 0.37 eV at 300 K. The two states' parabolas cross 1.3 eV up, which is the classical barrier to capture without light. Any error in HSE06's gap passes into these energies. Stiff modes rule the phonons' mean energy, so the Huang–Rhys factor is a lower bound. This isn't the light of a transition within Zr's own d or f shells, which wasn't calculated. This hybrid's light, as it's calculated here, wasn't checked against measurement.", "Where Zr has a partly filled d or f shell, its levels are less sure, since its starting structures and spins come from semilocal functionals, and a hybrid too can misplace such a shell."], "on DD-RSH-CAM": ["Our DFT code then relaxed the perfect cell and three of the defect's structures in DD-RSH-CAM, on the same lattice. The perfect cell's atoms hardly moved. The valence-band top is the perfect cell's highest level, moved by DD-RSH-CAM's step from its k-point to the true top, and the gap of 2.7 eV is DD-RSH-CAM's by our DFT code. DD-RSH-CAM's share of exact exchange falls from 100% at short range to 18% at long range, which is the inverse of the crystal's electronic permittivity, and is half way between at 0.4 Å.", "At each structure's end our DFT code searched for a lower electronic state, with the net spin free. The atoms were held in that search, so it can miss a state that is lower only once they have moved. For the states that count it found none more than 0.03 eV lower.", "With r²SCAN, VASP also relaxed the states that are stable or nearly so in a larger supercell, of 128 atoms whose images lie 16.6 Å apart, and corrected them likewise. That changed their energies by +0.01 eV at +2 and +0.03 eV at +1. DD-RSH-CAM wasn't run in that cell, and its energies at those charges are given the same changes. Any other charge takes the change of the nearest one that was repeated without a trapped carrier. Where its own electron is spread and not trapped, that state takes the change of the one without it.", "As the Fermi level rises through the gap, the defect's charge goes from +2 to +1, then 0. (+2/+1) lies 2.26 eV above the valence-band top and 0.42 eV below the conduction-band bottom. (+1/0) isn't settled: at a charge of 0, a further electron may well be held like the one before it, but this method can't show by how much. It isn't known whether the defect can turn negative.", "Counting from the valence-band top, the study from r²SCAN's energies, in HSE06's gap of 2.1 eV, has (+2/+1) at 1.76 eV; (+1/0) not settled. That puts (+2/+1) 0.35 eV below HSE06's conduction-band bottom. That study's energy at a charge of +1 isn't plain r²SCAN's, whose self-interaction tends to spread a carrier. The trapped electron's energy is taken from its orbital, as calculated in the same structure without that carrier.", "At a charge of +2, it has 4 S at 2.43 Å, where Cd had 4 S at 2.55 Å. At a charge of +1, with one unpaired electron and 75% of the atoms' spin on one Zr, it has 4 S at 2.50 Å, where Cd had 4 S at 2.55 Å.", "The defect's own relaxation in DD-RSH-CAM gained 0.01 eV at +2 and 0.01 eV at +1. With self-interaction taken out, the study in r²SCAN traps an electron 0.35 eV from the conduction-band bottom, at a charge of +1. Methods can differ by half an eV or more on such a carrier, even on one structure.", "At a charge of +1 the defect can capture a hole from the valence-band top, which frees 2.26 eV. The atoms then move, by 2.2 amu^½ Å in mass-weighted distance, and give 0.47 eV to phonons, so the emission peaks at 1.79 eV. Of that relaxation, 0.17 eV is the correction for the cell's size, mostly for the ions' polarisation beyond it. The motion and its forces are only those within the cell. By the forces that set off that motion, the phonons' mean energy is 37 meV, and so the Huang–Rhys factor is 13. That makes the band 0.31 eV wide at half its height in the cold, and 0.40 eV at 300 K. The two states' parabolas cross 1.7 eV up, which is the classical barrier to capture without light. Any error in DD-RSH-CAM's gap passes into these energies. Stiff modes rule the phonons' mean energy, so the Huang–Rhys factor is a lower bound. This isn't the light of a transition within Zr's own d or f shells, which wasn't calculated. This hybrid's light, as it's calculated here, wasn't checked against measurement.", "Where Zr has a partly filled d or f shell, its levels are less sure, since its starting structures and spins come from semilocal functionals, and a hybrid too can misplace such a shell."]}, "run_times": ["HSE06 single point, with a search for lower states, in our DFT code, 2 runs (54 atoms): 100 to 143 s each on 8 vCPUs (AMD EPYC, Intel Xeon).", "HSE06 relaxation, with a search for lower states, in our DFT code, 4 runs (54 atoms): 67 to 1,739 s each on 8 vCPUs (AMD EPYC, Intel Xeon).", "HSE06 band edges of the host in our DFT code (2 atoms): 5 s on 16 vCPUs (AMD EPYC).", "DD-RSH-CAM single point, with a search for lower states, in our DFT code, 2 runs (54 atoms): 201 to 449 s each on 8 vCPUs (AMD EPYC, Intel Xeon).", "DD-RSH-CAM relaxation, with a search for lower states, in our DFT code, 4 runs (54 atoms): 152 to 3,007 s each on 8 vCPUs (AMD EPYC, Intel Xeon).", "DD-RSH-CAM band edges of the host in our DFT code (2 atoms): 7 s on 16 vCPUs (AMD EPYC).", "HSE06 single point of a reference in our DFT code, 2 runs (2 atoms): 17 to 18 s each on 8 vCPUs (AMD EPYC).", "r²SCAN single point, with a search for lower states, in our DFT code, 3 runs (54 atoms): 43 to 90 s each on 8 vCPUs (AMD EPYC, Intel Xeon).", "r²SCAN single point of a reference in our DFT code, 2 runs (2 atoms): 5 to 11 s each on 8 vCPUs (AMD EPYC, Intel Xeon)."]}